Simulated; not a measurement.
{"formula": "SrTaO2N", "space_group": "I4/mcm", "property": "band gap", "method": {"name": "HSE06, without phonons or spin–orbit coupling, but for the values that name the coupling", "program": "dft", "known_error": "In our tests on 25 oxides of early transition metals to which it gave 2 to 4 eV, HSE06 missed the measured gap, mostly an edge of absorption, by 0.4 eV on average, and was usually too wide."}, "notes": ["HSE06's band edges were sought on its k-mesh, at points where the ground state's bands lie at or near their edges, and where its own levels pointed to a narrower gap. So a place that symmetry doesn't fix is usually taken from those bands, and is only rough.", "The change that spin–orbit coupling makes to the gap is from HSE06 made self-consistent with it.", "Coordinates of k are in the reciprocal axes of the conventional cell.", "The remaining notes are on the crystal's structure and ground state.", "A real form can lie above another if it is made at high pressure or temperature. DFT can also misrank two forms, as r²SCAN puts rutile above anatase, and hcp Co above bcc."], "caution": "The crystal's structure or ground state is in some doubt; see the notes after the results.", "values": {"band_gap_eV": 2.04, "gap_type": "indirect, but nearly direct", "valence_top_at": "Γ", "conduction_bottom_at": "near k = (0.2, 0.2, 0)", "least_direct_gap_eV": 2.05, "least_direct_gap_at": "Γ", "band_gap_with_spin_orbit_eV": 1.93, "gap_type_with_spin_orbit": "direct, or nearly so", "least_direct_gap_with_spin_orbit_eV": 1.93}, "measured": ["Measured: band gap 2.1 eV.", "Measured: band gap 2.1 eV (tetragonal perovskite, powder, diffuse reflectance).", "Measured: optical gap 2.1 eV (powder, diffuse reflectance onset).", "Measured: optical gap 2.1 eV (perovskite, powder, from absorption onset wavelength, diffuse reflectance)."], "structure": {"cell": {"a": 5.622, "c": 8.19}, "sites": [["Sr", "4b", 0, 0.5, 0.25], ["Ta", "4c", 0, 0, 0], ["O", "8h", 0.2026, 0.7026, 0], ["N", "4a", 0, 0, 0.25]], "relaxed_in": "r²SCAN", "starting_structure": "a calculated one from the Materials Project"}, "ground_state": {"method": "r²SCAN", "program": "dft", "energy_above_hull_meV_per_atom": 48, "band_gap_eV": 1.2, "band_gap_with_spin_orbit_eV": 1.11, "magnetic_order": "none"}, "notes_on_the_results": {"notes": ["The remaining notes are on the crystal's structure and ground state.", "The crystal lies 48 meV per atom above another structure of this formula, one from the Materials Project in space group Pmc2_1."]}, "run_times": {"this_property": ["HSE06 single point with band energies, 2 runs (10 atoms): 12 s (3×3×3 k-mesh, bands at 1 k-point) and 37 s (5×5×5 k-mesh, bands at 4 k-points) on 16 vCPUs.", "HSE06+SOC single point with band energies (10 atoms, 3×3×3 k-mesh, bands at 1 k-point): 54 s on 16 vCPUs (Intel Xeon).", "Together these used 27 vCPU-minutes."]}}